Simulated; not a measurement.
{"formula": "Sm3ReO7", "space_group": "Amm2", "property": "surface energy and band edges", "of": {"face": "(1 0 0)", "terminations": ["2 O, with SmRe at 0.28 Å, 2 O at 0.59 Å, Sm2O3 at 2.16 Å and 2 O at 3.72 Å beneath it as cut", "Sm2O3, with 2 O at 1.60 Å beneath it as cut"]}, "method": {"name": "r²SCAN on a slab", "program": "our DFT code"}, "notes": ["The cut breaks 14.9 Sm–O (2.39 to 2.42 Å) and 2.5 Re–O (1.99 Å) bonds per nm², for the two new faces together.", "The slab's two sides differ, so its energy and stress are their means, and any pair of numbers is in the order of the terminations.", "The slab is bare and stoichiometric. A learned potential (PET-OMat) chose its cut and starting positions, from which r²SCAN relaxed it, with its middle held.", "The values leave out spin–orbit coupling.", "The remaining notes are on the crystal's structure and ground state.", "Sm is calculated as trivalent, with its 4f electrons held in the core, so their moment and levels are left out. Its PAW file is pslibrary's, regenerated with an added f projector that was set by agreement with VASP.", "Sm's empty 4f level may really lie below the conduction band, and narrow the gap.", "r²SCAN can choose the wrong magnetic order, or give one to a crystal that really has none."], "caution": "Some of these results are doubtful; see the notes after them.", "structure": {"cell": {"a": 7.507, "b": 10.676, "c": 7.527}, "sites": [["Sm", "4c", 0.2469, 0, 0], ["Sm", "4d", 0, 0.2209, 0.3373], ["Sm", "4e", 0.5, 0.2257, 0.7416], ["Re", "4c", 0.2523, 0, 0.541], ["O", "2a", 0, 0, 0.4603], ["O", "2b", 0.5, 0, 0.6361], ["O", "4d", 0, 0.1341, 0.0625], ["O", "4e", 0.5, 0.1314, 0.0186], ["O", "8f", 0.2126, 0.1245, 0.7367], ["O", "8f", 0.2918, 0.1324, 0.377]], "relaxed_in": "r²SCAN", "starting_structure": "a calculated one from the Materials Project", "slab": {"atoms": 176, "thickness_A": 30.0, "surface_cell": {"a": 6.53, "b": 12.49, "gamma": 99.9}}}, "values": {"mean_surface_energy_J_per_m2": null, "ionisation_energy_eV": null, "electron_affinity_eV": null}, "ground_state": {"method": "r²SCAN", "program": "our DFT code", "energy_above_hull_meV_per_atom": 29, "magnetic_order_without_4f_moments": "antiferromagnetic"}, "notes_on_the_results": {"notes": ["Those differ slightly, which adds to the error of any difference between the runs, and can by itself fail a check.", "The slab, or the cell that it's set against, may not have kept the crystal's state of spins and orbitals. So its figures are unreliable, and none is given as a value.", "The remaining notes are on the crystal's structure and ground state.", "The crystal's relaxation began in space group Cmcm with 22 atoms in the primitive cell, and didn't keep that symmetry.", "Without a U, the gap in r²SCAN of a compound with moments on an open d shell can be several times too narrow.", "The ground state leaves out spin–orbit coupling, which is strong on Re, and can change or remove the moments, and with them the order and any gap."], "on_the_method": {"known_error": "None applies, since it gives no value."}}, "run_times": {"this_property": ["The learned potential PET-OMat, first guess at the structure, which DFT may not use (44 atoms): 9 s on 4 vCPUs (AMD EPYC).", "The learned potential PET-OMat, screening and relaxations of candidate slabs, 6 runs: from 8 s (at most 96 atoms) to 12 min (at most 200 atoms, 9 faces) on 16 vCPUs, summing to 24 min.", "Our DFT code, r²SCAN single point, 17 runs (spin-polarised): from 99 s (44 atoms, 60 k-points) to 52 min (220 atoms, 10 k-points, cell with vacuum) on 16 vCPUs, summing to 4.5 h.", "Our DFT code, r²SCAN single point, 9 runs (spin-polarised): from 13 min (132 atoms, 36 k-points, cell with vacuum) to 65 min (220 atoms, 27 k-points, cell with vacuum) on 32 vCPUs (Intel Xeon), summing to 5.3 h.", "Our DFT code, r²SCAN relaxation in a fixed cell, 5 runs (spin-polarised, cell with vacuum): from 4.9 min (88 atoms, 8 k-points, 14 steps) to 31 min (88 atoms, 8 k-points, 15 steps) on 16 vCPUs, summing to 97 min.", "Our DFT code, r²SCAN relaxation in a fixed cell, 4 runs (spin-polarised, cell with vacuum): from 29 min (132 atoms, 12 k-points, 8 steps) to 39 min (176 atoms, 18 k-points, 14 steps) on 32 vCPUs (Intel Xeon), summing to 2.4 h.", "Our DFT code, r²SCAN single point with band energies, 2 runs (176 atoms, 45 k-points, bands at 17 k-points, spin-polarised, cell with vacuum): 36 to 42 min each on 32 vCPUs (Intel Xeon).", "Our DFT code, r²SCAN single point with band energies (22 atoms, 36 k-points, bands at 1 k-point, spin-polarised): 52 s on 4 vCPUs (Intel Xeon).", "Our DFT code, r²SCAN single point with band energies (22 atoms, 64 k-points, bands at 1 k-point, spin-polarised): 27 s on 16 vCPUs (Intel Xeon).", "Our DFT code, HSE06 single point with band energies (22 atoms, 36 k-points, bands at 2 k-points, spin-polarised): 7.2 min on 16 vCPUs (Intel Xeon).", "Our DFT code, HSE06 single point, unfinished (88 atoms, 8 k-points, spin-polarised, cell with vacuum): 13 h on 32 vCPUs (Intel Xeon).", "Our DFT code, r²SCAN single point (264 atoms, 8 k-points, spin-polarised, cell with vacuum): 1.7 h on 32 vCPUs (Intel Xeon).", "Our DFT code, r²SCAN single point, out of memory, 2 runs (264 atoms, 24 k-points, spin-polarised, cell with vacuum): 16 to 18 s each on 16 vCPUs (Intel Xeon).", "Our DFT code, HSE06 single point, out of memory (132 atoms, 8 k-points, spin-polarised, cell with vacuum): 2.1 min on 16 vCPUs (Intel Xeon).", "Together these used 848 vCPU-hours.", "These runs were for 8 cuts of its faces together."]}}